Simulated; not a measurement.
{"formula": "V3Ni4Pt", "space_group": "I4/mmm", "property": "altermagnetism and spin splitting", "method": {"name": "r²SCAN", "program": "dft", "known_error": "Its classing of a given order agreed with a second analysis for all 137 antiferromagnets in our tests, so it is as sure as the calculated order and structure."}, "notes": ["The values leave out spin–orbit coupling.", "The remaining notes are on the crystal's structure and ground state.", "r²SCAN can give a metal moments that are too large, or that the real one lacks, and can choose the wrong order."], "structure": {"cell": {"a": 3.588, "c": 14.881}, "sites": [["V", "2a", 0, 0, 0], ["V", "4e", 0, 0, 0.2535], ["Ni", "8g", 0, 0.5, 0.1273], ["Pt", "2b", 0, 0, 0.5]], "relaxed_in": "r²SCAN", "starting_structure": "a calculated one from the Alexandria database"}, "values": {"is_altermagnet": false, "largest_spin_moment_within_a_sphere_μB": 0.92}, "ground_state": {"method": "r²SCAN", "program": "dft", "energy_above_hull_meV_per_atom": 101, "magnetic_order": "antiferromagnetic"}, "notes_on_the_results": {"notes": ["In the calculated order, spins are opposed in all of the V1–V1 pairs at 3.59 Å and in none at 5.07 Å. An element's sites are numbered as they come in the structure. The real crystal's pattern can be another.", "It isn't an altermagnet, since a translation takes one spin's atoms to the other's, which makes the two spins' bands the same at every k-point. None of the orders that were searched is one."]}}